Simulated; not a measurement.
{"formula": "K2ZnP4O12", "space_group": "Cc", "property": "elastic stiffness", "method": {"name": "r²SCAN, from the stresses under strains of about 1% with the atoms relaxed, at 0 K", "program": "dft", "known_error": "In our tests of r²SCAN on semiconductors and insulators without moments, the bulk modulus was typically 6% from the measured one (167 crystals), and the shear modulus 4%, mostly too high (57)."}, "notes": ["The constants are the independent ones, in Voigt's notation, with x along a and y in the plane of a and b.", "The first three moduli are a polycrystal's, as Hill's means of Reuss's and Voigt's bounds, and they give the sound speeds and the Debye temperature. The hydrostatic bulk modulus is a single crystal's, in the limit of zero pressure. The minimum conductivity is Cahill's estimate of what vibrations alone would carry in the same solid fully disordered, at high temperature, and isn't the crystal's.", "An elastically stable crystal can still have unstable vibrations.", "The remaining notes are on the crystal's structure and ground state.", "The gap in r²SCAN is typically 20 to 30% too narrow, by our tests."], "structure": {"cell": {"a": 11.106, "b": 12.519, "c": 7.651, "beta": 102.7}, "sites": [["K", "4a", 0, 0.1261, 0], ["K", "4a", 0.2001, 0.3655, 0.8337], ["Zn", "4a", 0.367, 0.1553, 0.1684], ["P", "4a", 0.0316, 0.1599, 0.494], ["P", "4a", 0.1867, 0.3114, 0.3394], ["P", "4a", 0.2587, 0.0736, 0.7567], ["P", "4a", 0.4795, 0.0765, 0.6011], ["O", "4a", 0.0019, 0.2368, 0.6282], ["O", "4a", 0.0834, 0.2216, 0.3407], ["O", "4a", 0.1016, 0.4115, 0.2581], ["O", "4a", 0.1482, 0.0897, 0.5868], ["O", "4a", 0.2382, 0.142, 0.9075], ["O", "4a", 0.2559, 0.3407, 0.5203], ["O", "4a", 0.2567, 0.2787, 0.2014], ["O", "4a", 0.27, 0.0444, 0.2788], ["O", "4a", 0.3737, 0.1234, 0.6909], ["O", "4a", 0.4379, 0.4161, 0.8983], ["O", "4a", 0.4673, 0.0411, 0.0743], ["O", "4a", 0.4893, 0.1489, 0.4497]], "relaxed_in": "r²SCAN", "starting_structure": "a calculated one from the Materials Project"}, "values": {"bulk_modulus_GPa": 41.6, "shear_modulus_GPa": 24.9, "young_modulus_GPa": 62.2, "poisson_ratio": 0.25, "elastically_stable": true, "elastic_constants_GPa": {"C11": 113, "C12": 26.5, "C13": 32.1, "C22": 65.3, "C23": 18.1, "C33": 62.0, "C44": 25.0, "C55": 26.9, "C66": 22.3, "C15": -3.9, "C25": 7.4, "C35": -5.0, "C46": 2.3}, "density_g_per_cm3": 2.94, "hydrostatic_bulk_modulus_GPa": 39.4, "bulk_modulus_bounds_GPa": [39.4, 43.7], "shear_modulus_bounds_GPa": [24.1, 25.7], "universal_anisotropy_index": 0.45, "bulk_over_shear_modulus": 1.67, "young_moduli_along_x_y_z_GPa": [90.4, 53.8, 49.8], "linear_compressibilities_along_x_y_z_per_TPa": [3.06, 11.0, 11.3], "longitudinal_sound_speed_km_per_s": 5.04, "transverse_sound_speed_km_per_s": 2.91, "mean_sound_speed_km_per_s": 3.23, "debye_temperature_K": 402, "minimum_lattice_thermal_conductivity_W_per_m_K": 1.1}, "ground_state": {"method": "r²SCAN", "program": "dft", "energy_above_hull_meV_per_atom": 5, "magnetic_order": "none"}, "run_times": {"this_property": ["r²SCAN relaxation in a fixed cell for the elastic constants, 9 runs (38 atoms, 40 k-points): from 22 s (2 steps) to 95 s (9 steps) on 16 vCPUs (AMD EPYC), summing to 9.4 min."]}}